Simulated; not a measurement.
{"formula": "Pd8Au2B", "space_group": "Imm2", "property": "relaxed structure and formation energy", "method": {"name": "r²SCAN", "program": "dft", "known_error": "On alloys and other crystals with few anions or none in our tests, it missed measured formation enthalpies by 0.05 eV per atom and volumes by 1.5% on average. Its competing phases and elements may have used any of our builds. Put on one zero, their energies agreed within 0.13 meV per atom in nine of ten, but about one magnetic run in fifty ended in another state."}, "notes": ["A learned potential took the relaxation's first steps, and DFT finished it. No distortion of lower symmetry was looked for, except any that an order of spins or orbitals brings, so the crystal may be unstable against one.", "The values with spin–orbit coupling rest on a further run, with no atom moved. All the others leave it out.", "The hull is built from a list of measured and predicted phases of these elements, in the same method. Most of those were relaxed by a learned potential and then loosely by DFT, which in a few left the potential's cell as it was.", "In our tests the cohesive energies of 22 transition metals missed by 0.4 eV per atom on average, and a compound carries its elements' errors in proportion.", "The states at the Fermi level are averaged over about 0.1 eV.", "A label such as Pd1 counts that element's sites, in the structure's order.", "The formation energy is relative to fcc Pd (ferromagnetic in r²SCAN, unlike the real metal; the moments lower that metal by about 10 meV per Pd atom), fcc Au and α-rhombohedral B.", "Our list of phases has no other structure of this formula, so none was compared."], "structure": {"cell": {"a": 5.508, "b": 12.652, "c": 4.706}, "sites": [["Pd", "4c", 0.2514, 0, 0], ["Pd", "4d", 0, 0.1905, 0.0009], ["Pd", "8e", 0.2498, 0.1126, 0.5044], ["Au", "4d", 0, 0.3084, 0.5018], ["B", "2a", 0, 0, 0.3386]], "relaxed_in": "r²SCAN", "before_relaxation": {"source": "a calculated one from the Alexandria database", "space_group": "Imm2", "cell": {"a": 5.569, "b": 12.764, "c": 4.757}, "sites": [["Pd", "4c", 0.2513, 0, 0], ["Pd", "4d", 0, 0.1905, 0.0016], ["Pd", "8e", 0.2495, 0.1126, 0.5047], ["Au", "4d", 0, 0.3084, 0.5019], ["B", "2a", 0, 0, 0.3369]]}}, "values": {"formation_energy_eV_per_atom": -0.126, "energy_above_hull_meV_per_atom": 48, "cohesive_energy_eV_per_atom": 4.29, "band_gap_eV": 0.0, "states_at_fermi_level_per_eV_per_atom": 0.67, "unenhanced_sommerfeld_coefficient_mJ_per_K2_per_mol_of_atoms": 1.59, "density_g_per_cm3": 12.72, "volume_Å3_per_atom": 14.91, "magnetic_order": "none", "formation_energy_with_spin_orbit_eV_per_atom": -0.13, "band_gap_with_spin_orbit_eV": 0.0, "states_at_fermi_level_with_spin_orbit_per_eV_per_atom": 0.7, "dimensions_of_bonding": 3, "is_polar": true, "nearest_neighbours_Å": {"Pd–B": 2.11, "Pd–Au": 2.75}, "neighbours": {"Pd1": "1 B at 2.11 Å, 8 Pd at 2.73 to 2.78 Å and 2 Au at 2.78 Å", "Pd2": "4 Au (2 at 2.75, 1 at 2.78 and 1 at 2.79 Å), 8 Pd at 2.78 to 2.91 Å and 1 B at 2.89 Å", "Pd3": "1 B at 2.13 Å, 8 Pd at 2.73 to 2.91 Å and 3 Au (1 at 2.83, 1 at 2.89 and 1 at 2.91 Å)", "Au": "12 Pd at 2.75 to 2.91 Å [anticuboctahedron]", "B": "8 Pd (2 at 2.11, 4 at 2.13 and 2 at 2.89 Å) [BPd₆ trigonal prism]"}, "shortest_distances_of_other_pairs_Å": {"Au–Au": 3.91}, "lowest_mixture_of_other_formulas": [{"formula": "Pd6Au2B", "space_group": "C2/m", "share_of_atoms": 0.818, "formation_energy_eV_per_atom": -0.213, "structure_is_from": "our own calculations"}, {"formula": "Pd", "share_of_atoms": 0.182}], "energy_above_that_mixture_meV_per_atom": 48}, "notes_on_the_results": {"notes": ["No lower state came from starting with parallel or opposed spins."]}, "run_times": {"relaxation_and_ground_state": ["The learned potential PET-MAD, first guess at the structure, which DFT may not use (11 atoms): 14 s on 4 vCPUs (Intel Xeon).", "r²SCAN single point, 9 runs (11 atoms): from 11 s (200 k-points, light settings) to 59 s (200 k-points, spin-polarised, light settings) on 4 vCPUs, summing to 5.6 min.", "r²SCAN single point, 2 runs (11 atoms, 200 k-points, spin-polarised, light settings): 17 to 29 s each on 16 vCPUs.", "r²SCAN relaxation, 2 runs (11 atoms): 14 s (240 k-points, 6 steps) and 17 s (576 k-points, 4 steps) on 16 vCPUs (AMD EPYC).", "r²SCAN single point with band energies (11 atoms, 320 k-points, bands at 210 k-points): 17 s on 16 vCPUs (AMD EPYC).", "r²SCAN single point with density of states (11 atoms, 128 k-points, 1,024-point k-mesh for the density of states): 15 s on 16 vCPUs (Intel Xeon).", "r²SCAN+SOC single point with density of states (11 atoms, 128 k-points, 1,024-point k-mesh for the density of states): 70 s on 16 vCPUs (Intel Xeon).", "Together these used 71 vCPU-minutes."]}}